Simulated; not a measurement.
{"formula": "NiO", "space_group": "Fm-3m", "property": "sound speeds, the Debye temperature, and rough estimates of the thermal conductivity", "method": {"name": "Christoffel's equation for sound, starting from the crystal as relaxed in revTPSS", "program": "VASP 6.6.1", "in_general": "The elastic constants, from strained cells in the ground state's own method, give the speeds and the Debye temperature. Cahill's model gives the conductivity of a glass, and Slack's formula a rough one for the crystal, with no scattering calculated and the anharmonicity guessed from Poisson's ratio. In our test on 51 measured crystals, with r²SCAN's elastic constants, Slack's was typically off by a factor of 2.6, either way. The ground state's own program gives the stresses. Our own scripts fit the elastic constants to them, and apply the published formulas."}, "structure": {"cell": {"a": 4.156}, "sites": [["Ni", "4a", 0, 0, 0], ["O", "4b", 0.5, 0.5, 0.5]], "relaxed_in": "revTPSS", "starting_structure": "a measured one from the Crystallography Open Database"}, "values": {"longitudinal_sound_speed_of_a_polycrystal_in_km/s": null, "shear_sound_speed_of_a_polycrystal_in_km/s": null, "Debye_mean_of_the_sound_speeds_in_km/s": null, "highest_sound_speed_in_any_direction_in_km/s": null, "lowest_sound_speed_in_any_direction_in_km/s": null, "acoustic_impedance_of_a_polycrystal_in_MRayl": null, "Debye_temperature_from_the_elastic_constants_in_K": null, "least_lattice_thermal_conductivity_at_300_K_by_Cahill's_model_in_W/(m_K)": null, "lattice_thermal_conductivity_at_300_K_by_Slack's_formula_in_W/(m_K)": null}, "notes_on_the_results": {"notes": ["Sound, from the elastic constants by VASP's revTPSS: not settled. A strained cell lies 1.1 meV per atom higher than it would if its stress were linear in the strain, so the stresses give no reliable elastic constants. That can happen where a strain lets an open shell's orbitals or spins settle into another state, or where the crystal is near an instability."]}, "run_times": {"this_calculation": ["The learned potential PET-OMat, finite-difference Hessian to precondition DFT's relaxation, 5 runs (4 atoms): 1 to 2 s each on 4 vCPUs (AMD EPYC), summing to 7 s.", "VASP, revTPSS relaxation in a fixed cell for the elastic constants, 5 runs (4 atoms, 500 k-points, spin-polarised, 1 step): 69 s to 1.8 min each on 16 vCPUs, summing to 8.2 min.", "Together these used 2.2 vCPU-hours."]}}